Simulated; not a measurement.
{"formula": "W3Te2S4", "space_group": "P3m1", "property": "Bader charges", "method": {"name": "r²SCAN+rVV10, with Bader's analysis of the density", "program": "our DFT code", "known_error": "In our tests on over 100 crystals, our DFT code's and VASP's mean charges of an element differed by 0.01 e in the median, and by about 0.3 e at most, in perchlorates, where our DFT code's match a calculation with all the electrons."}, "notes": ["Sites are numbered by element in the order of the structure's list, and are given only where an element's atoms differ by 0.05 e or more.", "A Bader charge is not an oxidation state: in a salt it's usually smaller, and in an alloy it also counts how the atoms share the space.", "Our own script averages the atoms' charges, and gives any maximum of the density on a bond between two like atoms of a non-metal or metalloid to those atoms.", "Electrons between the atoms, as in an electride, count as an atom's unless the density has a maximum there.", "The values leave out spin–orbit coupling."], "caution": "The crystal's structure or ground state is in some doubt; see the notes after the results.", "structure": {"cell": {"a": 3.278, "c": 20.281}, "sites": [["W", "1a", 0, 0, 0], ["W", "1a", 0, 0, 0.3631], ["W", "1b", "1/3", "2/3", 0.667], ["Te", "1b", "1/3", "2/3", 0.0941], ["Te", "1b", "1/3", "2/3", 0.9058], ["S", "1a", 0, 0, 0.5917], ["S", "1a", 0, 0, 0.7424], ["S", "1b", "1/3", "2/3", 0.2878], ["S", "1b", "1/3", "2/3", 0.4384]], "relaxed_in": "r²SCAN+rVV10", "starting_structure": "a calculated one from the Alexandria database"}, "values": {"mean_charges_e": {"W": 1.2, "Te": -0.3, "S": -0.75}, "charges_of_unlike_sites_e": {"W1": 0.64, "W2": 1.49, "W3": 1.49}, "mean_basin_volumes_Å3": {"W": 14.0, "Te": 28.1, "S": 22.6}}, "ground_state": {"method": "r²SCAN+rVV10", "program": "our DFT code", "energy_above_hull_meV_per_atom": 99, "magnetic_order": "none"}, "notes_on_the_results": {"notes": ["The remaining notes are on the crystal's structure and ground state.", "The ground state's bands, in r²SCAN+rVV10, touch or overlap only slightly, and that functional can close a real gap.", "The ground state's energy and bands, with and without spin–orbit coupling, are from runs with 0.005 eV of smearing, since a wider one can hold a slight gap open. Its structure was relaxed with 0.05 eV, which the run for this record's own values had too."]}, "run_times": {"this_property": ["Our DFT code, r²SCAN+rVV10 single point with Bader charges (9 atoms, 450 k-points): 27 s on 4 vCPUs (AMD EPYC)."]}}